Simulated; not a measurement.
{"formula": "K2CuPt2O6", "space_group": "C2/m", "property": "magnetic ordering temperature, exchange couplings and magnons", "method": {"name": "r²SCAN+U (U = 3 eV on Cu) fit to collinear orders' energies, with a classical Monte Carlo", "program": "The DFT code and UppASD 6.0.2", "known_error": "Our tests had too few crystals with such spins to give its error."}, "notes": ["These values belong to the calculated collinear order, which may well not be the real one, and another order would have others.", "The couplings are from the energies of collinear orders, with the relaxed crystal held. 10 runs were made, in cells of up to 22 atoms. The k-meshes have 30 to 45 points.", "Without a U, this fit gave KCuF₃ five times its measured temperature, so with spins on Cu its temperatures may be far too high.", "The model leaves out anisotropy, which can hold a collinear order against a small gain.", "The Curie–Weiss temperature is much rougher than an ordering temperature, and can have the wrong sign where couplings compete.", "A coupling's neighbours are the number of such pairs that an atom of its first site has, on average.", "With the same couplings, quantum spins S would have mean-field and Curie–Weiss temperatures (S + 1)/S times as large as these classical ones.", "With a U the couplings and magnons may still be too strong. Classical spins order too low, which can hide that in the temperature.", "The values leave out spin–orbit coupling.", "The remaining notes are on the crystal's structure and ground state.", "In our tests on ten oxides and oxychlorides of divalent Cu, the gap in r²SCAN with a U missed measured ones by 0.4 eV on average, and was from 1.0 too narrow to 0.4 too wide.", "r²SCAN+U can choose the wrong magnetic order, or give one to a crystal that really has none.", "Where Cu is beyond divalent, the gap and the moments can be false: r²SCAN with a U gave both to LaCuO₃, whose films are paramagnetic metals (Wang et al., arXiv:2504.07369, 2025)."], "caution": "Some of these results are doubtful; see the notes after them.", "structure": {"cell": {"a": 5.311, "b": 9.559, "c": 6.248, "beta": 105.86}, "sites": [["K", "4g", 0, 0.1596, 0], ["Cu", "2c", 0, 0, 0.5], ["Pt", "4h", 0, 0.3341, 0.5], ["O", "4i", 0.2776, 0, 0.3416], ["O", "8j", 0.2242, 0.177, 0.6695]], "relaxed_in": "r²SCAN+U (U = 3 eV on Cu)", "starting_structure": "a calculated one from the Alexandria database"}, "values": {"curie_temperature_K": null, "mean_field_temperature_K": null, "curie_weiss_temperature_K": -0.84, "model_keeps_the_order": false, "magnon_bandwidth_meV": null, "mean_spins_with_what_they_induce_μB": {"Cu": 1.0}, "chief_couplings": [{"pair": "Cu–Cu", "distance_Å": 5.31, "neighbours": 2, "J_meV": -0.14}, {"pair": "Cu–Cu", "distance_Å": 5.47, "neighbours": 4, "J_meV": 0.02}, {"pair": "Cu–Cu", "distance_Å": 6.25, "neighbours": 2, "J_meV": 0.0}, {"pair": "Cu–Cu", "distance_Å": 7.01, "neighbours": 2, "J_meV": -0.01}, {"pair": "Cu–Cu", "distance_Å": 7.74, "neighbours": 4, "J_meV": 0.0}]}, "ground_state": {"method": "r²SCAN+U", "program": "dft", "energy_above_hull_meV_per_atom": 0, "magnetic_order": "ferromagnetic", "kind_of_order_is_decided_in_this_method": false}, "notes_on_the_results": {"notes": ["They are fitted to E = −Σ J e·e over pairs of unit vectors, so a positive J favours parallel spins. There are 5 couplings, out to 7.7 Å, which take in those of longer bonds. They have as many terms as there are energies, so nothing tests the fit. One of the orders lies 0.25 meV per spin below the calculated order.", "All of one atom's couplings add up to: Cu −0.22 meV.", "Cooled in UppASD, the model ends in a spiral with a period of about 11 Å, 0.25 meV per spin below this order. In that state the Cu–Cu pairs at 5.31 Å that are parallel in this order have a mean cosine of −0.99, and the Cu–Cu pairs at 5.47 Å that are parallel in this order have a mean cosine of +0.06.", "In a classical Monte Carlo (UppASD) the cooled state orders at 0.32 K, against 1.1 K in mean field. Since that state isn't the collinear order that was calculated, neither of its temperatures is given as a value.", "The remaining notes are on the crystal's structure and ground state.", "The magnetic order is undecided, since the lowest states are too close to rank with confidence.", "The gap depends on the order: in r²SCAN+U and on the same k-points, another state, with opposed spins and no net moment, has a gap that is 0.12 eV wider."]}, "run_times": {"this_property": ["r²SCAN+U single point, 2 runs (22 atoms, 30 k-points, spin-polarised): 25 to 26 s each on 4 vCPUs (Intel Xeon).", "r²SCAN+U single point, 8 runs (22 atoms, spin-polarised): from 13 s (40 k-points) to 26 s (45 k-points) on 16 vCPUs (Intel Xeon), summing to 2.3 min.", "UppASD, classical Heisenberg Monte Carlo temperature scan with the model's ground state (1 spin and 7 couplings per cell, supercells of some thousands of spins): 70 s on 16 vCPUs (AMD EPYC).", "Together these used 59 vCPU-minutes."]}}